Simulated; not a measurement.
{"formula": "RhPtBi2", "space_group": "Pm", "property": "electric field gradients and quadrupole couplings", "method": {"name": "r²SCAN", "program": "dft", "known_error": "These runs use's own PAW data, which differ from the ground state's."}, "notes": ["Spin–orbit coupling is left out, which can move the gradients at and beside Pt and Bi. In our tests it moved some heavy elements' by next to nothing, and Bi's in Bi₂Se₃ by over half.", "We haven't compared a gradient at Pt with measurement, so the known error doesn't cover it."], "caution": "Some of these results are doubtful; see the notes after them.", "values": {"sites": {"Rh": {"Vzz_1e21_V_per_m2": 3.33, "asymmetry": 0.86}, "Pt": {"Vzz_1e21_V_per_m2": 11.4, "asymmetry": 0.42}, "Bi1": {"Vzz_1e21_V_per_m2": -21.6, "asymmetry": 0.08, "Vzz_axis": "along c (towards a neighbouring Rh)", "isotope": "209Bi", "quadrupole_coupling_size_MHz": 221, "highest_NQR_line_MHz": 36.8}, "Bi2": {"Vzz_1e21_V_per_m2": 21.4, "asymmetry": 0.06, "Vzz_axis": "towards a neighbouring Pt", "isotope": "209Bi", "quadrupole_coupling_size_MHz": 218, "highest_NQR_line_MHz": 36.3}}}, "structure": {"cell": {"a": 3.991, "b": 3.941, "c": 5.545, "beta": 104.32}, "sites": [["Rh", "1a", 0, 0, 0], ["Pt", "1b", 0.2957, 0.5, 0.3562], ["Bi", "1a", 0.8183, 0, 0.4727], ["Bi", "1b", 0.4909, 0.5, 0.8926]], "relaxed_in": "r²SCAN", "starting_structure": "a calculated one from the Alexandria database"}, "ground_state": {"method": "r²SCAN", "program": "dft", "energy_above_hull_meV_per_atom": 97, "magnetic_order": "none"}, "notes_on_the_results": {"notes": ["The gradients are for atoms at rest. Vzz is the tensor's principal value of largest size. A coupling is the size of eQVzz/h, for the isotope's tabulated quadrupole moment Q (Stone, IAEA, INDC(NDS)-0833, 2021, and for Bi arXiv:2503.19488). A site's number counts its element's sites in the structure's order.", "By Löwdin's projections in the DFT code, Bi1's p orbital along the axis of Vzz holds 1.05 electrons, and the two across it 1.00 each on average; Bi2's p orbital along the axis of Vzz holds 0.98 electrons, and the two across it 1.03 each on average. These counts move charge from anions to cations, so they compare only between sites with like neighbours, and to about 0.03 electron. In our tests an imbalance of under 0.2 electron followed the gradient poorly.", "The gradient at Pt is what is left of large parts that cancel.", "At Rh and Pt, a coarser mesh of k-points may change the gradient by up to a quarter, or by 0.04 × 10²¹ V/m² where it is small.", "Where the asymmetry is near 1, Vzz's sign and axis say little.", "The remaining notes are on the crystal's structure and ground state.", "The crystal's relaxation moved far from the starting structure.", "Another structure of this formula, one from OQMD in space group P-3m1, lies 91 meV per atom below the crystal."]}, "run_times": {"this_property": ["r²SCAN single point with electric field gradients (4 atoms, 11,970 k-points): 2.2 min on 16 vCPUs (Intel Xeon).", "r²SCAN single point with electric field gradients on a coarser k-mesh as a check (4 atoms, 4,620 k-points): 3.8 min on 4 vCPUs (Intel Xeon).", "r²SCAN single point (4 atoms, 2,520 k-points): 34 s on 16 vCPUs (Intel Xeon).", "Together these used 60 vCPU-minutes."]}}